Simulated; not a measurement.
{"step": "CH3C(CH)CH3* → CH3C(C)CH3* + H*", "face": "Ni(111)", "about": "Part of a network of reactions for the thermal atomic layer deposition of Ni on itself. The slab was cut from the crystal at rev-vdW-DF2's lattice (a = 3.497 Å), and is 6.1 Å thick, with its lowest 50% of atoms held. It's a magnet in rev-vdW-DF2, with up to 0.7 μB on an atom, and the learned potentials that proposed its structures take no spin. In rev-vdW-DF2's tests of this slab with Cl, CO and an adatom, a finer k-mesh than the energies' moved an energy of adsorption by up to 0.01 eV (0.8%), a wider cell (where the site was the same) by 0.007 eV (0.4%), and more held layers by 0.01 eV (0.6%), where the percentages are of those energies' mean size. r²SCAN+rVV10 makes the clean slab a stronger magnet than rev-vdW-DF2 does (0.81 μB an atom against 0.65), and can stand apart on it: counted from CH₄ and H₂, it puts a C atom 0.48 eV higher, against at most 0.13 on the pure metals without spin.", "method": "Plane-wave PAW DFT in our DFT code. rev-vdW-DF2 made the structures and vibrations, from starts that learned potentials proposed, and r²SCAN+rVV10, optB88-vdW and RPBE are single points on those structures. optB88-vdW is close kin to rev-vdW-DF2, so their agreement shows little, and RPBE has no dispersion, so it binds large fragments too weakly. A star marks what is adsorbed. Each fragment is alone in its cell on a clean face, where a film that grows is crowded and rough. Energies are electronic, with no zero-point energy unless they say so. The slab is Ni64, with its lowest 32 atoms held, in a cell of 0.85 nm² by 22.5 Å, with a dipole correction. Its k-mesh is 2×2 shifted for structures and 3×3 shifted for energies, which are extrapolated from a Gaussian smearing of 0.2 eV. Each energy had a search for lower electronic states. rev-vdW-DF2's also tested for a magnet, and the other methods have spin only where it found one. Wavenumbers are with the slab held still, so by the reduced mass the stretch of a bond to one of its atoms is too low, by up to about half where that atom is much the lighter. Reactants and products are each at their lowest found, and apart, from runs that aren't among those timed here. Atoms count as bonded within 1.22 times the sum of their covalent radii plus 0.1 Å, and hollows of different stacking aren't told apart.", "search": "The learned potential PET-MAD began 18 scans and 40 guesses with the bonds half made, and refined the lowest, which it also tried at 24 other places. Another learned potential climbed from 32 copies of the lowest tops. DFT tried 2 of the lowest paths, and a lower one may exist. Moves between sites and conformers are taken to be faster than the step. One calculator jumped between all these structures, which is the likely cause of any warning on its trajectory's energy.", "known_errors": ["Against 15 barriers of small molecules on Ru, Rh, Ir and NiAl, derived from measurements (three are those of functionals that match molecular beams, one of them RPBE), the mean absolute error was 0.41 eV (46% of the mean size) in rev-vdW-DF2, 0.50 (55%) in r²SCAN+rVV10, 0.35 (39%) in optB88-vdW and 0.16 (18%) in RPBE. On average rev-vdW-DF2 put the 7 from the gas 0.56 eV (77%) too low, the 5 splittings on the surface 0.29 eV (31%) too low and the 3 recombinations 0.28 eV (22%) too high. In rev-vdW-DF2, 29 differences between them of over 0.2 eV (0.87 on average) were 58% off, and 86% had the right sign. So rev-vdW-DF2 missed our pass mark (0.2 eV and 25%, with differences under 50% off and 85% right in sign). RPBE met it. Trends between faces are barely tested. No measured case had a halogen, a precursor or a large ligand, or was on Mo or a silicide.", "A random 162 steps were searched again on PET-MAD alone, about three times as hard and from another seed. In rev-vdW-DF2 its top was over 0.1 eV lower (about 14% of a typical barrier) in 24, and that much higher in 11. Only 10 of the lower ones were converged saddles that lead to the products, and those were at most 0.5 eV lower.", "As a test of the program alone, VASP made r²SCAN+rVV10 single points on the same structures for 1099 steps of smaller fragments without spin. Its barriers differed from our DFT code's by a mean 0.004 eV (0.6% of their mean size), and by at most 0.03."], "outcome": "The top is a saddle that was converged on DFT's forces, with a negative curvature along its mode. DFT relaxations from its two sides gave the structures before and after it. Those could stop at 0.05 eV/Å, so either may be a shelf and no true minimum.", "top_above_the_reactants_eV": {"rev-vdW-DF2": 0.27, "r²SCAN+rVV10": 0.33, "optB88-vdW": 0.28, "RPBE": 0.26, "range": "0.07 eV, 25% of their mean size (0.06 eV without RPBE)"}, "reaction_energy_eV": {"rev-vdW-DF2": -0.42, "r²SCAN+rVV10": -0.32, "optB88-vdW": -0.42, "RPBE": -0.46, "range": "0.14 eV, 35% of their mean size (0.10 eV without RPBE)", "signs": "agree"}, "rates": {"about": "By transition-state theory, at kT/h over the highest in free energy of the top and the two sides, with no tunnelling, diffusion or count of equivalent paths. Where two fragments meet, a constant is per site, and is to be multiplied by both coverages. The adsorbate's atoms vibrate harmonically on a rigid slab, with imaginary modes and those under 50 cm⁻¹ raised to that, which understates the entropy of what is loosely bound.", "°C": [200, 300, 400], "forward": {"rev-vdW-DF2_zero_point_change_to_the_top_eV": -0.1, "rev-vdW-DF2_prefactor_over_the_top_at_300_°C_per_s": "1.6e+13", "log10_rate_constant_per_s": {"rev-vdW-DF2": [11.3, 11.7, 12.0], "r²SCAN+rVV10": [10.7, 11.2, 11.6], "optB88-vdW": [11.1, 11.6, 11.9], "RPBE": [11.4, 11.8, 12.0], "range": [0.7, 0.6, 0.4], "range_without_RPBE": [0.6, 0.5, 0.4]}}, "backward": {"rev-vdW-DF2_zero_point_change_to_the_top_eV": -0.03, "rev-vdW-DF2_prefactor_over_the_top_at_300_°C_per_s": "8.1e+12", "log10_rate_constant_per_s": {"rev-vdW-DF2": [5.8, 7.1, 8.0], "r²SCAN+rVV10": [6.2, 7.4, 8.3], "optB88-vdW": [5.7, 7.0, 7.9], "RPBE": [5.5, 6.8, 7.8], "range": [0.7, 0.6, 0.5], "range_without_RPBE": [0.5, 0.4, 0.4]}}}, "in_rev-vdW-DF2": {"apart": {"CH3C(CH)CH3*": "C to 3 Ni; H to 1 Ni; C to 1 Ni", "CH3C(C)CH3*": "C to 3 Ni; C to 1 Ni", "H*": "H to 3 Ni"}, "along_the_path": {"before": {"eV_against_the_top_on_the_structures_mesh": -0.27, "parting_C1–H2_Å": 1.18, "bonded": "C to 3 Ni; H to 1 Ni; C to 1 Ni"}, "top": {"eV_against_the_top_on_the_structures_mesh": 0.0, "parting_C1–H2_Å": 1.66, "bonded": "C to 3 Ni; H to 1 Ni; C to 1 Ni"}, "after": {"eV_against_the_top_on_the_structures_mesh": -0.68, "parting_C1–H2_Å": 2.94, "bonded": "C to 3 Ni; H to 3 Ni; C to 1 Ni"}}, "at_the_top": {"bonds_to_the_slab_Å": {"C1–Ni(s)": [1.86, 1.88, 1.93], "H2–Ni(s)": [1.49], "C3–Ni(s)": [2.25]}, "own_bonds_Å": {"C1–C3": 1.39, "C3–C4": 1.51, "C3–C8": 1.51}, "bader_charge_e": -0.36, "bader_charges_e": {"C1": -0.42, "C3": -0.04, "C4": 0.02, "C8": 0.02}, "work_function_eV": {"clean": 5.33, "with_it": 4.5}, "d_band_centre_of_the_bonded_atoms_when_clean_eV": -1.46, "moment_of_the_cell_μB": {"clean": 41.45, "with_it": 40.16}, "largest_move_of_a_slab_atom_Å": 0.14, "wavenumbers_cm-1": "739i 87 99 133 188 216 228 267 354 374 420 532 583 831 919 945 1030 1040 1163 1338 1343 1380 1399 1409 1422 1456 1912 2893 2908 2948 2973 2995 3003", "structure_Å": "C1 0.00 0.00 1.28; H2 1.40 0.86 1.55; C3 -0.06 -0.95 2.30; C4 -1.37 -1.32 2.95; H5 -1.43 -0.82 3.94; H6 -1.43 -2.41 3.12; H7 -2.24 -1.00 2.36; C8 1.16 -1.36 3.09; H9 2.09 -1.09 2.59; H10 1.13 -0.86 4.08; H11 1.15 -2.44 3.27; Ni(s) 1.25 0.70 0.08; Ni(s) -0.01 -1.54 0.12; Ni(s) -1.26 0.69 0.07"}}, "run_times": ["a search for a fragment's poses with the learned potential PET-MAD (75 atoms): 293 s on 16 vCPUs (AMD EPYC).", "a search for a step's saddles with the learned potential PET-MAD (75 atoms): 853 s on 16 vCPUs (AMD EPYC).", "rev-vdW-DF2 search for a saddle and its ends in our DFT code, with the learned potential PET-MAD choosing the steps, 2 runs (75 atoms): 783 to 1,559 s each on 16 vCPUs (Intel Xeon).", "rev-vdW-DF2 relaxation of a slab in our DFT code (64 atoms): 78 s on 16 vCPUs (AMD EPYC).", "rev-vdW-DF2 single point on a slab in our DFT code, with a search for lower electronic states, 3 runs (64 to 75 atoms): 145 to 286 s each on 16 vCPUs (AMD EPYC, Intel Xeon).", "r²SCAN+rVV10 single point on a slab in our DFT code, with a search for lower electronic states, 2 runs (64 to 75 atoms): 550 to 808 s each on 16 vCPUs (Intel Xeon).", "optB88-vdW single point on a slab in our DFT code, with a search for lower electronic states, 2 runs (64 to 75 atoms): 135 to 158 s each on 16 vCPUs (AMD EPYC).", "RPBE single point on a slab in our DFT code, with a search for lower electronic states, 2 runs (64 to 75 atoms): 233 to 316 s each on 16 vCPUs (Intel Xeon).", "searches for saddles and their ends with a learned potential, and not DFT (75 atoms): 16 s on one shared H100.", "rev-vdW-DF2 force constants of an adsorbate by finite differences in our DFT code, 2 runs (75 atoms): 596 to 1,214 s each on 16 vCPUs (AMD EPYC, Intel Xeon)."]}